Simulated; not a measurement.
{"formula": "Sr2AgSn8", "space_group": "P4/mmm", "property": "Bader charges", "method": {"name": "r²SCAN, with Bader's analysis of the density", "program": "our DFT code", "known_error": "In our tests on over 100 crystals, our DFT code's and VASP's mean charges of an element differed by 0.01 e in the median, and by about 0.3 e at most, in perchlorates, where our DFT code's match a calculation with all the electrons."}, "notes": ["Sites are numbered by element in the order of the structure's list, and are given only where an element's atoms differ by 0.05 e or more.", "A Bader charge is not an oxidation state: in a salt it's usually smaller, and in an alloy it also counts how the atoms share the space.", "Our own script averages the atoms' charges, and gives any maximum of the density on a bond between two like atoms of a non-metal or metalloid to those atoms.", "Electrons between the atoms, as in an electride, count as an atom's unless the density has a maximum there.", "The values leave out spin–orbit coupling.", "The remaining notes are on the crystal's structure and ground state.", "r²SCAN puts grey tin, the reference for Sn, about 0.1 eV per atom too far below white tin, the metal (against the real difference in Mehl et al., arXiv:2010.07168). So a metal's formation energy can be about 0.1 eV too high for each Sn atom, as our fit to measured intermetallics also finds, with a wide scatter. That changes its energy above the hull only where elemental Sn is a competing phase."], "structure": {"cell": {"a": 4.956, "c": 12.526}, "sites": [["Sr", "2g", 0, 0, 0.3107], ["Ag", "1a", 0, 0, 0], ["Sn", "2e", 0, 0.5, 0.5], ["Sn", "2h", 0.5, 0.5, 0.3133], ["Sn", "4i", 0, 0.5, 0.1242]], "relaxed_in": "r²SCAN", "starting_structure": "a calculated one from the Alexandria database"}, "values": {"mean_charges_e": {"Sr": 1.31, "Ag": -0.36, "Sn": -0.28}, "charges_of_unlike_sites_e": {"Sn1": -0.48, "Sn2": -0.35, "Sn3": -0.15}, "mean_basin_volumes_Å3": {"Sr": 19.1, "Ag": 20.7, "Sn": 31.1}}, "ground_state": {"method": "r²SCAN", "program": "our DFT code", "energy_above_hull_meV_per_atom": 135, "magnetic_order": "none"}, "run_times": {"this_property": ["Our DFT code, r²SCAN single point with Bader charges (11 atoms, 294 k-points): 30 s on 4 vCPUs (AMD EPYC)."]}}